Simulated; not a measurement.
{"formula": "Sr12Ag5In", "space_group": "Immm", "property": "relaxed structure and formation energy", "method": {"name": "r²SCAN", "program": "dft", "known_error": "On alloys and other crystals with few anions or none in our tests, it missed measured formation enthalpies by 0.05 eV per atom and volumes by 1.5% on average. Its competing phases and elements may have used any of our builds. Put on one zero, their energies agreed within 0.13 meV per atom in nine of ten, but about one magnetic run in fifty ended in another state."}, "notes": ["The hull is built from a list of measured and predicted phases of these elements, in the same method. Most of those were relaxed by a learned potential and then loosely by DFT, which in a few left the potential's cell as it was.", "In our tests the cohesive energies of 22 transition metals missed by 0.4 eV per atom on average, and a compound carries its elements' errors in proportion.", "The states at the Fermi level are averaged over about 0.1 eV.", "A label such as Sr1 counts that element's sites, in the structure's order.", "The formation energy is relative to fcc Sr (ferromagnetic in r²SCAN, unlike the real metal; the moments lower that metal by about 8 meV per Sr atom), fcc Ag and tetragonal In.", "Our list of phases has no other structure of this formula, so none was compared."], "structure": {"cell": {"a": 10.535, "b": 11.034, "c": 11.807}, "sites": [["Sr", "8l", 0, 0.1865, 0.2446], ["Sr", "8m", 0.3066, 0, 0.336], ["Sr", "8n", 0.2807, 0.1782, 0], ["Ag", "2a", 0, 0, 0], ["Ag", "4g", 0, 0.3298, 0], ["Ag", "4j", 0.5, 0, 0.1212], ["In", "2c", 0.5, 0.5, 0]], "relaxed_in": "r²SCAN", "before_relaxation": {"source": "a calculated one from the Alexandria database", "space_group": "Immm", "cell": {"a": 10.613, "b": 10.964, "c": 11.859}, "sites": [["Sr", "8l", 0, 0.1896, 0.2439], ["Sr", "8m", 0.3029, 0, 0.3334], ["Sr", "8n", 0.2801, 0.1805, 0], ["Ag", "2a", 0, 0, 0], ["Ag", "4g", 0, 0.3389, 0], ["Ag", "4j", 0.5, 0, 0.1225], ["In", "2c", 0.5, 0.5, 0]]}}, "values": {"formation_energy_eV_per_atom": -0.217, "energy_above_hull_meV_per_atom": 27, "cohesive_energy_eV_per_atom": 2.34, "band_gap_eV": 0.0, "states_at_fermi_level_per_eV_per_atom": 0.64, "unenhanced_sommerfeld_coefficient_mJ_per_K2_per_mol_of_atoms": 1.51, "density_g_per_cm3": 4.13, "volume_Å3_per_atom": 38.12, "magnetic_order": "none", "dimensions_of_bonding": 3, "is_polar": false, "nearest_neighbours_Å": {"Ag–Ag": 2.86, "Sr–Ag": 3.25, "Sr–In": 3.65}, "neighbours": {"Sr1": "3 Ag (1 at 3.29, 1 at 3.55 and 1 at 3.81 Å), 1 In at 3.65 Å and 9 Sr at 3.98 to 4.13 Å", "Sr2": "3 Ag (1 at 3.25 and 2 at 3.38 Å), 1 In at 3.77 Å and 8 Sr at 3.87 to 4.15 Å", "Sr3": "4 Ag (2 at 3.35, 1 at 3.40 and 1 at 3.55 Å), 7 Sr at 3.93 to 4.15 Å and 1 In at 4.24 Å", "Ag1": "8 Sr at 3.55 Å and 2 Ag at 3.64 Å", "Ag2": "8 Sr (2 at 3.29, 4 at 3.38 and 2 at 3.40 Å) and 2 Ag at 3.64 and 3.76 Å", "Ag3": "1 Ag at 2.86 Å and 8 Sr (2 at 3.25, 4 at 3.35 and 2 at 3.81 Å)", "In": "12 Sr (4 at 3.65, 4 at 3.77 and 4 at 4.24 Å) [icosahedron]"}, "lowest_mixture_of_other_formulas": [{"formula": "Sr5Ag2", "space_group": "C2/c", "share_of_atoms": 0.486, "formation_energy_eV_per_atom": -0.168, "structure_is_from": "Alexandria"}, {"formula": "Sr5Ag2In", "space_group": "I4/mcm", "share_of_atoms": 0.444, "formation_energy_eV_per_atom": -0.326, "structure_is_from": "Alexandria"}, {"formula": "Sr3Ag2", "space_group": "R-3", "share_of_atoms": 0.069, "formation_energy_eV_per_atom": -0.236, "structure_is_from": "the Materials Project"}], "energy_above_that_mixture_meV_per_atom": 27}, "notes_on_the_results": {"notes": ["DFT reaches this structure both by itself and after a learned potential has taken the relaxation's first steps. No distortion of lower symmetry was looked for, except any that an order of spins or orbitals brings, so the crystal may be unstable against one.", "No moments survive from a start with parallel spins."]}, "run_times": {"relaxation_and_ground_state": ["The learned potential PET-MAD, first guess at the structure, which DFT may not use (18 atoms): 17 s on 4 vCPUs (AMD EPYC).", "r²SCAN single point, 3 runs (18 atoms): from 25 s (72 k-points, light settings) to 98 s (16 k-points, spin-polarised) on 4 vCPUs (Intel Xeon), summing to 3.2 min.", "r²SCAN single point (18 atoms, 72 k-points, spin-polarised, light settings): 15 s on 16 vCPUs (AMD EPYC).", "r²SCAN relaxation, 4 runs (18 atoms): from 12 s (3×3×3 k-mesh, 3 steps) to 30 s (72 k-points, 6 steps) on 16 vCPUs, summing to 92 s.", "r²SCAN single point with band energies (18 atoms, 72 k-points, bands at 70 k-points): 26 s on 16 vCPUs (AMD EPYC).", "Together these used 49 vCPU-minutes."]}}